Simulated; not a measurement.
{"formula": "YNiAl2", "space_group": "Cmcm", "property": "relaxed structure and ground state", "method": {"name": "PBE", "program": "VASP 6.6.1", "in_general": "The crystal is relaxed with density functional theory in VASP, a plane-wave PAW code, using PBE, a GGA functional, with spin. DFT starts from a learned potential's guess (PET-MAD or PET-OMat) where that lies near the starting structure, and from the starting structure too where the guess goes far. A few collinear magnetic orders are tried wherever a moment survives, and the relaxation keeps the starting symmetry unless such an order lowers it. All this is at 0 K, for perfectly ordered crystals, without zero-point energy, spin–orbit coupling, a Hubbard U or long-range dispersion forces. VASP gives the energies, forces and stresses, and our own optimiser moves the atoms and the cell, with the stress corrected for the finite cutoff."}, "structure": {"cell": {"a": 4.051, "b": 10.292, "c": 6.879}, "sites": [["Y", "4c", 0, 0.0601, 0.25], ["Ni", "4c", 0, 0.784, 0.25], ["Al", "8f", 0, 0.3415, 0.0548]], "relaxed_in": "PBE", "starting_structure": "a calculated one from the Materials Project", "before_relaxation": {"space_group": "Cmcm", "cell": {"a": 4.018, "b": 10.292, "c": 6.85}, "sites": [["Y", "4c", 0, 0.0592, 0.25], ["Ni", "4c", 0, 0.7838, 0.25], ["Al", "8f", 0, 0.3381, 0.0557]]}}, "values": {"volume_Å3_per_atom": 17.92, "density_g_per_cm3": 4.67, "formation_energy_eV_per_atom": -0.657, "band_gap_eV": 0.0, "magnetic_order": "none"}, "notes_on_the_results": {"notes": ["Relaxed YNiAl₂: space group Cmcm, 8 atoms in the primitive cell, 17.92 Å³ per atom, 4.67 g/cm³", "Neighbours: Y has 3 Ni (1 at 2.84 and 2 at 3.07 Å), 10 Al (4 at 3.09, 2 at 3.19 and 4 at 3.31 Å) and 2 Y at 3.66 Å. Ni has 6 Al (2 at 2.46 and 4 at 2.50 Å) and 3 Y (1 at 2.84 and 2 at 3.07 Å). Al has 3 Ni (1 at 2.46 and 2 at 2.50 Å), 3 Al (1 at 2.69 and 2 at 2.87 Å) and 5 Y (2 at 3.09, 1 at 3.19 and 2 at 3.31 Å).", "Formation energy: −0.657 eV per atom, from hcp Y (space group P6_3/mmc), ferromagnetic fcc Ni (space group Fm-3m) and fcc Al (space group Fm-3m).", "Magnetism: no moments. No lower state came from starting with parallel spins.", "Band gap (PBE): none, so it is a metal. The density of states at the Fermi level, averaged over about 0.1 eV, is 0.43 per eV per atom."]}, "run_times": {"this_calculation": ["VASP, PBE single point, 4 runs (8 atoms): from 29 s (162 k-points, light settings) to 65 s (162 k-points, spin-polarised, light settings) on 16 vCPUs (AMD EPYC), summing to 3.1 min.", "The learned potential PET-OMat, finite-difference Hessian to precondition DFT's relaxation, 2 runs (8 atoms): 10 to 11 s each on 4 vCPUs (AMD EPYC).", "VASP, PBE relaxation, 2 runs (8 atoms, 3 steps): 84 s (144 k-points) and 2.5 min (320 k-points) on 16 vCPUs.", "VASP, PBE single point with band energies (8 atoms, 320 k-points, bands at 166 k-points): 2.5 min on 16 vCPUs (AMD EPYC).", "Together these used 2.5 vCPU-hours."]}}